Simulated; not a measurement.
{"property": "capture of carriers at a defect's level", "host": "4H-SiC", "formula": "SiC", "space_group": "P6_3mc", "defect": "Cl on a site of C next to N on a site of C", "symbol": "Cl_C–N_C", "level": "(+2/+1)", "lies_on": "the hexagonal site of C and the hexagonal site of C", "series": ["Capture at the levels of Cl_C–N_C in 4H-SiC", "Capture at the (+2/+1) level of Cl_C in 4H-SiC, alone and with a neighbouring defect", "Capture at the (+2/+1) level of N_C in 4H-SiC, alone and with a neighbouring defect"], "method": "Every value is calculated by DFT, and not measured, in our plane-wave PAW DFT code. Each is under its method's name: the screened hybrid HSE06; DD-r²SCAN, which is r²SCAN with a share of 1/ε∞ = 0.151 of unscreened exact exchange; the middle-range hybrid HISS; or plain r²SCAN, whose gap is too narrow. The cell has 160 sites, on r²SCAN's lattice, with a shifted 2×2×2 k-mesh and smooth cutoffs centred on 480 eV (HSE06 and HISS) and 510 eV (DD-r²SCAN and r²SCAN). Each charge's start came from a search of many sites, shapes and spins in r²SCAN and HSE06, on an earlier build. HSE06 relaxed those starts. To find two states that a downhill path joins, one charge's structure is then given the other charge and relaxed. Each method relaxed both states at those spins, and followed each along the line through the minima, with closed shells kept unpolarised. Lower electronic states were searched for at both minima's structures, and not at the other points. The points take a looser SCF tolerance than the default, which moved a test's energy by under 0.2 meV. Where the carrier leaves its orbital on the defect, the difference of the two curves is extended as a straight line. Levels have Kumagai and Oba's correction (Phys. Rev. B 89, 195205), and count from that method's own band edges. The ions beyond the cell are added, as a second vibration that a point charge displaces, to the relaxation energies, Huang–Rhys factors, light, barriers and cross-sections. Cross-sections follow Alkauskas, Yan and Van de Walle (Phys. Rev. B 90, 075202), on each method's anharmonic curves. All take HSE06's electron–phonon coupling with the bands within 26 meV of the edge, uncorrected for the cell's charge, and a point charge's Sommerfeld factor at HSE06's harmonic mean mass. That analysis is by our own code. There is no spin–orbit coupling, dispersion term, vibrational entropy or narrowing of the gap by vibrations.", "lab_check": {"result": "This kind missed most of the marks that were set before it was compared with measurements. Only its levels passed. The figures are HSE06's, mostly for Si, Ge and GaN, and no gate oxide or silicon nitride was checked.", "levels": "Passed in HSE06 and DD-r²SCAN, and missed in the other two. 55 of 57 were found, and missed by 0.13 eV on average (10% of the gap), and by up to 0.67. DD-r²SCAN's missed by 0.13, HISS's by 0.18 and r²SCAN's by 0.28. Differences within a host missed by 0.14 eV, which is 90% of their mean size, though those over 0.2 eV had the right sign in 93% of pairs. The only three in oxides (Ga₂O₃ and ZnO) were all about 0.4 eV too shallow (34 to 71% of their depth). HSE06's gaps of GaN and AlN are 8% too narrow, and the other hybrids' 5 to 16% too wide. Oxides' gaps may be further off.", "relaxation_energies": "Missed. 20 were too large by 0.17 eV on average (53% of the measured mean), as an offset and not a factor, and the other hybrids' were larger still. In GaN about 0.07 eV of that comes from how the measured ones are defined. Changes within a host were good to 28%, and those over 0.1 eV had the right sign in 96% of pairs. Ten phonon energies were 37% too low, largely as they leave out the ions beyond the cell.", "light": "Missed. All 16 energies were too low, by 0.45 eV on average (17%; DD-r²SCAN's missed by 12% and HISS's by 11%) and by up to 1.3 in ZnO, though changes over 0.2 eV within a host all had the right sign. Ten widths in GaN were within 11% on average, but their order was unreliable.", "cross_sections": "Missed badly. 30 of 44 got a value. The 16 that release under three times their relaxation energy were off by a median factor of 10, and by up to 10⁵. The other 14 were off by a median factor of about 6,000, and by up to 10¹⁰ or more, nearly all too low, as were all 7 at attractive centres.", "barriers": "Missed. The cross-sections' own had a value for only 11, which missed by 0.02 eV on average, or as much as their size. Of the 16 classical barriers on the curves, 8 were under 0.1 eV, and the rest were 0.12 to 2.3 eV. So a high barrier or a small cross-section here doesn't show that the real capture is slow."}, "known_error": "A random sample, of 69 levels of 25 defects, was repeated in HSE06 in a cell about twice as large, at one k-point. In gaps over 2 eV the levels moved by 0.3% of the gap on average, the relaxation energies by 1.5% of their mean and the barriers by 5% of theirs. In narrower gaps those were 1.3%, 7% and 27%, the last mostly in a few cases. Cross-sections typically moved under twofold, but at worst by over 10⁵ (in Ge). By the later, fuller set of those repeats, about one in nine distances between the minima, and one in seven Huang–Rhys factors, moved by 10% or more. Searching 26 crossings in all coordinates changed their barriers by about 20% of their mean, and lowered 5 by over 0.1 eV. In a small cell, VASP's HSE06 repeated 172 sums of the two relaxation energies to 0.3% of their mean in the wider gaps, and to 0.5% in the narrower. In one more it ended in another electronic state, and was 55% higher. A barrier that rests on an extended curve is rough. Searching 61 defects again, with three times the random moves, found a lower state at 7 of their 183 stable charges (4%).", "definitions": "Q is the mass-weighted distance along the straight line from the higher charge's minimum (x = 0) to the lower's (x = 1). A charge's relaxation energy is its energy at the other's structure above its own minimum. Its phonon energy is from the cell's curvature along Q about that minimum, and its Huang–Rhys factor counts the phonons in its relaxation. A barrier on the curves is the least classical energy at which the two states meet, with the carrier at its band's edge. Tunnelling or a crossing off the line can make a real activation energy far lower, and a repulsive centre's field adds to it. Marcus's is (released − λ)²/4λ, for the mean relaxation energy λ, where the two are within twofold. A capture is inverted if it releases more than the final charge's relaxation energy. Light's energies are vertical ones, between the level and that band's edge. They're given where they lie in the gap and both charges keep the carrier on the defect, and don't show that it glows. A width is at half height, for a Gaussian. It takes one vibration along the line for all those in the cell, and so is narrower than they would give wherever soft and stiff ones both take part. A cross-section is for direct capture by many phonons alone, into one final structure, and is the coefficient over √(3kT/m), with the density-of-states mass. It leaves out capture through excited or hydrogen-like states, other vibrations, Auger capture and light, so a real one can be far larger. The carrier is taken to be in its band, though many oxides trap holes by themselves. A host's atom between the sites, with an empty site beside it, has sometimes just swung aside by about 1 Å, with its bonds whole. A small v is a vacancy.", "notes_with_values_in_HSE06_unless_they_name_another_method": ["Some of these results are doubtful; see the notes after them."], "band_gap_eV": {"HSE06": 3.14, "DD-r²SCAN": 3.5, "HISS": 3.68, "r²SCAN": 2.61}, "level_above_valence_band_eV": {"HSE06": 2.32, "DD-r²SCAN": 2.4, "HISS": 2.68, "r²SCAN": 1.83}, "distance_between_the_minima_u½Å": {"HSE06": 1.45, "DD-r²SCAN": 1.51, "HISS": 1.53, "r²SCAN": 1.44}, "longest_move_of_an_atom_Å": {"HSE06": 0.25, "DD-r²SCAN": 0.26, "HISS": 0.26, "r²SCAN": 0.25}, "part_of_each_relaxation_energy_from_ions_beyond_the_cell_eV": 0.09, "states": [{"charge": 2, "net_spin_μB": 0, "structure_in_HSE06": "One Cl lies on a 4-fold site of C, with 4 Si at 2.21 to 2.67 Å and 1 N at 2.73 Å. Those two atoms are 2.73 Å apart. Of the host's other atoms, these have drawn together: Si–Si from 3.08 to 2.33 Å.", "relaxation_energy_eV": {"HSE06": 0.71, "DD-r²SCAN": 0.79, "HISS": 0.83, "r²SCAN": 0.7}, "phonon_energy_meV": {"HSE06": 52, "DD-r²SCAN": 53, "HISS": 54, "r²SCAN": 52}, "Huang_Rhys_factor": {"HSE06": 13.0, "DD-r²SCAN": 14.0, "HISS": 14.0, "r²SCAN": 12.0}}, {"charge": 1, "net_spin_μB": 1, "structure_in_HSE06": "One Cl lies on a 4-fold site of C, with 4 Si at 2.21 to 2.68 Å and 1 N at 2.78 Å. One N lies 0.54 Å from a 4-fold site of C, with 3 Si at 1.74 to 1.77 Å. Those two atoms are 2.78 Å apart. Of the host's other atoms, these have drawn together: Si–Si from 3.08 to 2.33 Å.", "relaxation_energy_eV": {"HSE06": 0.41, "DD-r²SCAN": 0.54, "HISS": 0.54, "r²SCAN": 0.43}, "phonon_energy_meV": {"HSE06": 46, "DD-r²SCAN": 49, "HISS": 50, "r²SCAN": 46}, "Huang_Rhys_factor": {"HSE06": 7.8, "DD-r²SCAN": 10.0, "HISS": 9.8, "r²SCAN": 8.1}}], "electron_capture": {"reaction": "Cl_C–N_C(+2) + e⁻ → Cl_C–N_C(+1)", "centre": "attractive", "energy_released_eV": {"HSE06": 0.82, "DD-r²SCAN": 1.11, "HISS": 1.0, "r²SCAN": 0.77}, "barrier_rests_on_an_extended_curve_in": "HSE06 and r²SCAN", "barrier_on_the_curves_eV": {"HSE06": "0.1 to 0.3, by where the extension begins", "DD-r²SCAN": "not found, as the level stops moving", "HISS": "not found, as the level stops moving", "r²SCAN": "0.0 to 0.2, by where the extension begins"}, "Marcus's_barrier_eV": {"HSE06": 0.03, "DD-r²SCAN": 0.07, "HISS": 0.04, "r²SCAN": 0.02}, "emitted_light_eV": {"HSE06": 0.41, "DD-r²SCAN": 0.57, "HISS": 0.46, "r²SCAN": 0.35}, "its_width_at_0_K_eV": {"HSE06": 0.28, "DD-r²SCAN": 0.28, "HISS": 0.28}, "absorbed_light_that_frees_the_carrier_eV": {"HSE06": 1.52, "DD-r²SCAN": 1.89, "HISS": 1.82, "r²SCAN": 1.47}, "no_cross_section": "The curves give none."}, "hole_capture": {"reaction": "Cl_C–N_C(+1) + h⁺ → Cl_C–N_C(+2)", "centre": "repulsive", "energy_released_eV": {"HSE06": 2.32, "DD-r²SCAN": 2.4, "HISS": 2.68, "r²SCAN": 1.83}, "Marcus's_barrier_eV": {"HSE06": 1.4, "DD-r²SCAN": 1.13, "HISS": 1.47, "r²SCAN": 0.72}, "emitted_light_eV": {"HSE06": 1.62, "DD-r²SCAN": 1.61, "HISS": 1.86, "r²SCAN": 1.14}, "its_width_at_0_K_eV": {"HSE06": 0.48, "DD-r²SCAN": 0.49, "HISS": 0.51, "r²SCAN": 0.47}, "absorbed_light_that_frees_the_carrier_eV": {"HSE06": 2.73, "DD-r²SCAN": 2.94, "HISS": 3.22, "r²SCAN": 2.26}, "doubts_on_the_cross_section": "In HSE06 the capture releases over three times its relaxation energy, where one vibration gives far too little, and other routes usually take over.", "direct_multiphonon_cross_section_at_300_K_cm²": {"HSE06": "under 1e-24", "DD-r²SCAN": "under 1e-24", "HISS": "under 1e-24", "r²SCAN": 3e-23}, "in_HSE06": {"coupling_eV_per_u½Å": 0.0056, "coupling_taken_at": "Cl_C–N_C(+2)", "Sommerfeld_factor_at_300_K": 0.0028}}, "agreement_between_methods": {"the_level_lies": {"in the gap's upper half": "HSE06, DD-r²SCAN, HISS and r²SCAN"}, "the_electron's_capture_is": {"inverted": "HSE06, DD-r²SCAN, HISS and r²SCAN"}, "the_hole's_capture_is": {"inverted": "HSE06, DD-r²SCAN, HISS and r²SCAN"}, "range_of_λ_among_the_hybrids_as_percent_of_its_mean": 20}, "atoms_in_HSE06": {"orbital_that_takes_the_carrier": "By Löwdin's projections at x = 0.5 and one k-point, which can make like atoms differ, it has 29% on Si4 (mostly p), and 20% on the half of the atoms that is furthest from the defect.", "bonds_and_near_distances_that_change_most_Å_from_+2_to_+1": ["Si4–Cl1 2.207 → 2.443", "Si4–Si9 2.863 → 2.641", "Si4–Si7 2.845 → 2.627", "Si4–Si8 2.841 → 2.626", "Si6–Cl1 2.257 → 2.205", "Si5–Cl1 2.256 → 2.210"], "columns": "atom | place at x = 0, in Å from the defect's middle | move to x = 1, in Å | moments at x = 0 and 1, in μB", "nearest_atoms": ["Cl1 | 1.35 -0.16 0.12 | 0.02 0.01 0.00 | 0.00 0.02", "N1 | -1.35 0.16 -0.12 | -0.03 0.00 0.00 | 0.00 0.00", "Si1 | -1.68 -0.08 -1.82 | 0.00 0.00 0.00 | 0.00 0.00", "Si2 | -1.69 1.69 0.69 | 0.00 0.00 0.00 | 0.00 0.00", "Si3 | -0.97 -1.24 0.89 | 0.01 0.01 0.00 | 0.00 0.00", "Si4 | 3.16 -1.20 0.86 | 0.20 -0.12 0.09 | 0.00 0.25", "Si5 | 1.35 1.97 0.86 | 0.00 -0.03 -0.02 | 0.00 0.01", "Si6 | 1.35 -0.15 -2.13 | 0.00 0.01 0.05 | 0.00 0.00", "C1 | 2.87 -1.05 2.65 | -0.02 0.01 0.03 | 0.00 0.04", "Si7 | 4.43 -3.74 0.75 | -0.01 0.03 0.01 | 0.00 0.07", "Si8 | 5.99 -1.08 0.76 | -0.03 -0.01 0.01 | 0.00 0.07", "Si9 | 4.43 -1.96 3.31 | -0.01 0.00 -0.03 | 0.00 0.07"]}, "curves_in_HSE06": {"columns": "x | Q in u½Å | the cell's energy in eV above its own minimum, of Cl_C–N_C(+2) | of Cl_C–N_C(+1). Brackets mark a point that the curve leaves out, as one charge's electrons are changing their state there or before it, and a dash one that wasn't obtained.", "points": ["-1.69 | -2.45 | 2.646 | –", "-1.30 | -1.89 | 1.436 | –", "-0.90 | -1.30 | 0.629 | –", "-0.46 | -0.67 | 0.157 | (0.528)", "0.00 | 0.00 | 0.000 | 0.321", "0.25 | 0.36 | 0.041 | 0.216", "0.50 | 0.73 | 0.161 | 0.110", "0.75 | 1.09 | 0.354 | 0.030", "1.00 | 1.45 | 0.617 | 0.000", "1.55 | 2.25 | 1.435 | 0.181", "1.98 | 2.87 | 2.302 | 0.626", "2.42 | 3.52 | 3.389 | 1.418", "2.88 | 4.17 | (4.735) | 2.614"]}, "host_crystal": {"primitive_cell_Å": ["3.0779 0.0000 0.0000", "-1.5390 2.6655 0.0000", "0.0000 0.0000 10.0772"], "supercell_matrix": [[0, 4, 0], [2, -1, -1], [-5, -2, 0]], "nearest_image_Å": 12.3, "means_over_directions_in_r²SCAN": {"optical_permittivity": 6.64, "static_permittivity": 10.0, "mean_longitudinal_optical_phonon_meV": 121}, "masses_of_one_band_and_valley_in_HSE06": {"electron": {"density_of_states": 0.35, "harmonic_mean": 0.34}, "hole": {"density_of_states": 1.6, "harmonic_mean": 0.68}}}, "notes_on_the_results": {"notes_with_values_in_HSE06_unless_they_name_another_method": ["In DD-r²SCAN and HISS the level stops moving along the line before it reaches the conduction band. An excited state, which an extended curve may follow, or other motions could still take it there, so this doesn't show that electrons are captured slowly.", "In DD-r²SCAN and HISS the carrier moves to other atoms on the way to the conduction band, and the curves follow it. Its first orbital might still reach the band.", "In r²SCAN the range of the electron's barrier includes an extension from a point at which two orbitals seem to mix, which tends to be too high.", "In r²SCAN the curves leave out one or more points at or between the minima, from where the energy or slope breaks from their trend, so barriers beyond that are less sure."]}, "run_times": ["HSE06 relaxation and search for lower electronic states in our DFT code, 3 runs (160 atoms): 27 to 30 s each on one H100.", "HSE06 in our DFT code: both charges' relaxations, the points of both curves, and the searches for lower electronic states (160 atoms): 185 s on one H100.", "HSE06 relaxation of the perfect supercell, and band edges in the primitive cell, in our DFT code (160 atoms): 14 s on one H200.", "HSE06 electron–phonon couplings with the band edges in our DFT code (160 atoms): 135 s on one H100.", "DD-r²SCAN in our DFT code: both charges' relaxations, the points of both curves, and the searches for lower electronic states (160 atoms): 346 s on one H100.", "DD-r²SCAN relaxation of the perfect supercell, and band edges in the primitive cell, in our DFT code (160 atoms): 15 s on one H200.", "HISS in our DFT code: both charges' relaxations, the points of both curves, and the searches for lower electronic states (160 atoms): 366 s on one H100.", "HISS relaxation of the perfect supercell, and band edges in the primitive cell, in our DFT code (160 atoms): 38 s on one H200.", "r²SCAN in our DFT code: both charges' relaxations, the points of both curves, and the searches for lower electronic states (160 atoms): 1,254 s on 32 vCPUs (Intel Xeon 6975P-C).", "r²SCAN relaxation of the perfect supercell, and band edges in the primitive cell, in our DFT code (160 atoms): 17 s on 32 vCPUs (AMD EPYC)."]}